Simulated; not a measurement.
{"material": "amorphous SiO₂/largely crystalline HfO₂ with an oxide layer of 75% Li and 25% W", "family": "dipole layers between amorphous silica and largely crystalline hafnia", "design": {"dopant": "Li", "codopant": "W", "share": 25}, "added_cations_1e14_per_cm2": {"Li": 5.44, "W": 1.81}, "method": "Learned potentials made this structure. NEP89 quenched the two films, and PET-MAD relaxed them, and then, with every mass set to 25 u, melted the middle of the stack at 5000 K, held it at 3200 K for 4.5 ps, cooled it to 1400 K in 9 ps and then to 100 K, and relaxed it. r²SCAN at 500 eV (PAW, Γ point, dipole correction) then relaxed it for up to 12 steps, towards 0.12 eV/Å. Atoms tagged 0 stayed where the potentials put them, and those tagged 2 moved as one body. The undoped stacks' and crystalline oxides' values were calculated beforehand in the DFT code, with the same PAW files. A threshold shift is the vacuum step of a blank, which is the same stack with a layer of HfO₂, less this stack's.", "check_against_measurements": "This method missed its check: for six elements, differences between mean shifts were 0.32 V off, where 0.25 was allowed and predicting no change gives 0.44. That supports a large change's direction, and not its size. The other quantities are unchecked. No measured shift was compared for Li. No measured shift was compared for W.", "limits": "There is no silicon channel, gate metal or fixed charge, and the layer was put at the interface by hand. The potentials have no explicit long-range electrostatics. PET-MAD's energies favour large dipoles more than r²SCAN's do, so it probably exaggerates differences between layers. The slab's free faces can set its gap. The melt's height is fixed by an assumed volume for each oxide, which the added thickness mostly repeats.", "note": "This is one small glass. Its step scatters from glass to glass by 0.6 to 1.2 V, depending on the layer, so only the mean of many is a prediction. A state's shares are as the DFT code divides it among the atoms, and another division would give other shares.", "zero_of_the_shifts": "The blank only adds HfO₂ to HfO₂, which should shift nothing, yet its vacuum step lies 0.26 ± 0.05 V from that of the stack with no layer, for an unknown cause. So the zero of these shifts is unsure by about that much, and those from the blank were mostly more negative than the measured ones.", "threshold_shift_of_all_cells_V": {"mean": -0.741, "standard_error": 0.079, "cells": 127, "mean_from_the_stack_with_no_layer": -0.474}, "r2SCAN": {"vacuum_step_hafnia_less_silica_eV": 0.127, "slab_gap_eV": 3.382, "highest_filled_state_shares": {"O": 0.96, "Si": 0.0, "Hf": 0.04, "Li": 0.0, "W": 0.0}, "lowest_empty_state_shares": {"O": 0.41, "Si": 0.0, "Hf": 0.06, "Li": 0.02, "W": 0.51}, "threshold_shift_V": -1.772, "largest_force_left_eV_per_angstrom": 0.473, "dopants": {"Li": {"effective_coordination_number": 3.25, "oxygen_bond_angstrom": 1.983, "share_of_its_oxygens_on_Si": 0.5, "share_of_its_oxygens_on_Hf": 0.5}, "W": {"effective_coordination_number": 4.12, "oxygen_bond_angstrom": 1.817, "share_of_its_oxygens_on_Si": 0.2, "share_of_its_oxygens_on_Hf": 0.6}}, "Si_O_Si_bridges": 43, "oxygens_on_one_Si": 10, "O_O_bonds": 0}, "structure_from_the_learned_potentials": {"cell_angstrom": [10.5, 10.5, 28.0], "elements": "O O O O O O Si Si Si O O O Si O Si Si Si Si O O O O O Si O O O Si O O Si O O O Si O O O Si O O Si O O O O O Si Si O Si O O O O O Si O O Si O Si O Si Si Si O O Si O O O O Hf Hf O Hf Hf O O Hf O O O Hf O O O O O O O Hf O Hf O O O O O Hf Hf O O O Hf Hf Hf O Hf O Hf O O O Hf O Hf O O O O O Hf O O O O O Hf O O Hf O Hf O O O Hf O O Hf Hf O Li W Li O O W O O Li Li O Li O O O Li O", "tags": "11001100000011010001100001110101101101101100000100001011100001010101011112222112122221212122212121222122211211112112121221211112221211111111221211111111111111111", "positions_angstrom": [[0.491, 5.801, 12.334], [4.146, 7.617, 10.699], [2.245, 6.961, 5.917], [9.739, 0.756, 5.13], [0.869, 0.951, 10.998], [7.249, 10.148, 9.956], [4.377, 3.445, 6.698], [8.325, 4.834, 6.478], [2.793, 5.748, 6.845], [3.972, 4.904, 6.066], [1.731, 2.239, 8.768], [9.006, 8.667, 5.458], [4.953, 0.035, 12.096], [3.795, 6.69, 13.249], [6.05, 4.673, 8.706], [7.745, 0.387, 11.322], [5.438, 9.182, 6.534], [8.047, 7.608, 6.255], [8.058, 1.578, 6.901], [1.43, 3.413, 11.053], [3.03, 5.342, 10.525], [2.16, 9.079, 7.667], [0.265, 2.458, 6.707], [9.608, 6.411, 8.489], [4.755, 3.789, 8.258], [7.148, 3.873, 9.615], [6.237, 6.888, 12.346], [0.191, 9.965, 11.287], [3.973, 8.956, 5.859], [8.774, 4.35, 11.66], [6.451, 1.424, 6.778], [7.808, 1.974, 11.197], [2.871, 3.883, 13.047], [10.213, 9.863, 7.337], [9.557, 5.783, 11.624], [9.745, 2.786, 9.721], [1.187, 9.284, 5.26], [5.503, 5.953, 9.443], [2.941, 3.984, 11.447], [9.506, 5.06, 7.591], [9.471, 6.163, 10.052], [3.065, 7.044, 14.677], [5.422, 9.258, 8.177], [1.712, 4.614, 7.317], [3.032, 2.526, 6.584], [6.487, 8.022, 6.128], [5.645, 2.652, 6.066], [3.933, 6.361, 9.684], [9.346, 2.083, 6.041], [3.34, 6.514, 8.158], [2.411, 8.58, 6.131], [6.914, 4.845, 7.325], [6.56, 0.243, 12.463], [8.411, 7.38, 7.864], [0.389, 9.351, 9.802], [9.132, 10.222, 11.707], [0.766, 2.319, 10.112], [0.404, 7.352, 8.26], [8.251, 6.157, 5.541], [1.647, 2.975, 7.339], [6.047, 0.08, 5.975], [4.752, 7.484, 12.23], [5.942, 1.275, 8.311], [8.376, 3.295, 10.496], [10.173, 9.781, 5.716], [5.841, 10.398, 9.224], [8.738, 3.546, 5.557], [4.787, 0.191, 10.454], [0.667, 8.96, 8.281], [4.177, 3.055, 11.044], [0.705, 8.91, 12.382], [3.906, 0.877, 12.996], [2.605, 8.618, 14.548], [1.96, 4.692, 21.338], [8.957, 4.686, 21.344], [0.208, 0.551, 21.046], [0.213, 7.276, 22.439], [3.543, 8.309, 18.64], [5.43, 9.657, 19.144], [7.211, 5.801, 21.059], [8.726, 0.551, 17.595], [7.211, 0.552, 21.053], [5.462, 6.132, 22.87], [0.192, 3.272, 20.855], [3.709, 2.023, 22.439], [8.868, 7.359, 18.15], [1.958, 0.883, 22.856], [7.139, 4.574, 17.026], [5.457, 3.32, 22.823], [8.74, 5.202, 14.436], [1.968, 8.576, 22.802], [3.727, 8.525, 20.85], [0.204, 2.024, 22.438], [1.623, 6.302, 14.661], [3.718, 7.278, 22.438], [9.271, 2.434, 18.074], [8.964, 8.573, 22.816], [1.899, 7.471, 17.994], [1.964, 6.136, 22.862], [1.952, 3.322, 22.805], [5.463, 9.937, 21.334], [0.082, 7.062, 17.211], [8.96, 0.878, 22.864], [3.713, 0.552, 21.044], [5.468, 8.574, 22.814], [7.35, 3.499, 18.654], [3.581, 10.296, 14.777], [5.463, 4.687, 21.346], [2.208, 0.979, 15.593], [3.575, 3.489, 18.656], [2.012, 4.671, 19.254], [5.438, 5.715, 16.884], [5.455, 0.877, 22.862], [5.398, 0.295, 15.38], [6.337, 4.307, 13.429], [7.207, 2.024, 22.446], [5.477, 4.287, 19.176], [8.959, 9.937, 21.337], [4.035, 4.353, 16.981], [8.966, 6.13, 22.868], [3.717, 3.273, 20.857], [7.227, 9.619, 17.126], [3.715, 5.8, 21.054], [2.187, 0.609, 17.717], [0.236, 3.037, 15.276], [4.047, 1.587, 18.032], [5.476, 7.206, 18.282], [8.951, 3.321, 22.822], [7.205, 3.27, 20.861], [1.961, 9.941, 21.33], [8.732, 9.909, 19.195], [0.21, 5.798, 21.053], [5.492, 0.27, 17.429], [2.235, 9.841, 19.208], [0.204, 3.816, 18.686], [8.906, 4.606, 19.305], [6.903, 1.627, 17.907], [3.669, 9.656, 17.018], [0.207, 7.418, 13.638], [0.013, 5.112, 17.171], [0.207, 8.523, 20.853], [7.216, 7.277, 22.445], [7.311, 8.36, 18.738], [7.217, 8.522, 20.856], [4.747, 3.306, 12.946], [7.223, 5.784, 13.709], [8.998, 4.434, 16.092], [4.011, 6.844, 15.932], [6.465, 6.465, 15.16], [0.176, 1.307, 15.216], [0.577, 0.886, 13.575], [0.241, 0.3, 16.973], [7.122, 0.372, 14.568], [4.359, 2.257, 9.508], [1.66, 2.408, 18.285], [1.376, 4.6, 13.856], [10.11, 7.875, 15.458], [8.866, 0.911, 15.398], [4.69, 9.058, 12.716], [2.124, 1.917, 12.728], [8.794, 6.885, 12.592]]}, "structure_after_r2SCAN": {"cell_angstrom": [10.5, 10.5, 28.0], "elements": "O O O O O O Si Si Si O O O Si O Si Si Si Si O O O O O Si O O O Si O O Si O O O Si O O O Si O O Si O O O O O Si Si O Si O O O O O Si O O Si O Si O Si Si Si O O Si O O O O Hf Hf O Hf Hf O O Hf O O O Hf O O O O O O O Hf O Hf O O O O O Hf Hf O O O Hf Hf Hf O Hf O Hf O O O Hf O Hf O O O O O Hf O O O O O Hf O O Hf O Hf O O O Hf O O Hf Hf O Li W Li O O W O O Li Li O Li O O O Li O", "tags": "11001100000011010001100001110101101101101100000100001011100001010101011112222112122221212122212121222122211211112112121221211112221211111111221211111111111111111", "positions_angstrom": [[0.335, 5.924, 12.453], [4.059, 7.724, 10.606], [2.245, 6.961, 5.917], [9.739, 0.756, 5.13], [0.691, 0.943, 10.897], [7.132, 10.129, 9.997], [4.377, 3.445, 6.698], [8.325, 4.834, 6.478], [2.793, 5.748, 6.845], [3.972, 4.904, 6.066], [1.731, 2.239, 8.768], [9.006, 8.667, 5.458], [4.834, 0.335, 12.024], [3.66, 7.065, 13.252], [6.05, 4.673, 8.706], [7.66, 0.442, 11.31], [5.438, 9.182, 6.534], [8.047, 7.608, 6.255], [8.058, 1.578, 6.901], [1.696, 3.256, 11.125], [2.989, 5.403, 10.493], [2.16, 9.079, 7.667], [0.265, 2.458, 6.707], [9.608, 6.411, 8.489], [4.755, 3.789, 8.258], [7.204, 3.938, 9.598], [6.096, 7.266, 12.281], [0.063, 9.974, 11.261], [3.973, 8.956, 5.859], [8.736, 4.391, 11.722], [6.451, 1.424, 6.778], [7.884, 1.989, 11.053], [2.994, 4.171, 13.051], [10.213, 9.863, 7.337], [9.477, 5.848, 11.622], [9.868, 3.007, 9.782], [1.187, 9.284, 5.26], [5.492, 5.964, 9.439], [3.098, 4.093, 11.458], [9.506, 5.06, 7.591], [9.515, 6.081, 10.025], [2.935, 7.616, 14.63], [5.422, 9.258, 8.177], [1.712, 4.614, 7.317], [3.032, 2.526, 6.584], [6.487, 8.022, 6.128], [5.645, 2.652, 6.066], [3.93, 6.404, 9.67], [9.346, 2.083, 6.041], [3.34, 6.514, 8.158], [2.411, 8.58, 6.131], [6.914, 4.845, 7.325], [6.438, 0.472, 12.402], [8.411, 7.38, 7.864], [0.325, 9.302, 9.802], [9.004, 10.21, 11.718], [0.82, 2.348, 10.148], [0.404, 7.352, 8.26], [8.251, 6.157, 5.541], [1.647, 2.975, 7.339], [6.047, 0.08, 5.975], [4.578, 7.789, 12.16], [5.942, 1.275, 8.311], [8.43, 3.379, 10.502], [10.173, 9.781, 5.716], [5.768, 10.427, 9.221], [8.738, 3.546, 5.557], [4.686, 0.404, 10.365], [0.667, 8.96, 8.281], [4.466, 3.351, 11.099], [0.551, 8.973, 12.408], [3.781, 1.208, 12.865], [2.52, 9.176, 14.436], [1.828, 5.607, 21.167], [8.826, 5.601, 21.173], [0.077, 1.465, 20.875], [0.082, 8.19, 22.268], [3.432, 9.151, 18.533], [5.314, 10.55, 18.977], [7.08, 6.716, 20.888], [8.587, 1.412, 17.429], [7.08, 1.467, 20.882], [5.331, 7.047, 22.699], [0.061, 4.187, 20.684], [3.578, 2.937, 22.268], [8.705, 8.183, 18.099], [1.827, 1.797, 22.685], [7.036, 5.379, 16.866], [5.325, 4.235, 22.652], [8.819, 6.262, 14.513], [1.837, 9.49, 22.631], [3.596, 9.439, 20.68], [0.073, 2.939, 22.267], [1.542, 6.782, 14.661], [3.587, 8.192, 22.267], [9.126, 3.313, 17.843], [8.832, 9.488, 22.645], [1.797, 8.283, 17.961], [1.833, 7.05, 22.691], [1.82, 4.237, 22.634], [5.332, 10.852, 21.163], [-0.044, 7.861, 17.232], [8.828, 1.792, 22.693], [3.581, 1.467, 20.873], [5.337, 9.489, 22.643], [7.235, 4.334, 18.503], [3.44, 10.846, 14.751], [5.331, 5.601, 21.176], [2.067, 1.643, 15.379], [3.42, 4.31, 18.494], [1.88, 5.517, 19.082], [5.317, 6.482, 16.857], [5.323, 1.792, 22.691], [5.269, 0.968, 15.238], [6.489, 4.848, 13.638], [7.076, 2.938, 22.275], [5.344, 5.213, 18.959], [8.828, 10.851, 21.166], [3.895, 5.136, 16.818], [8.835, 7.045, 22.697], [3.586, 4.188, 20.687], [7.113, 10.455, 16.92], [3.584, 6.714, 20.883], [2.052, 1.442, 17.534], [0.146, 3.648, 14.924], [3.898, 2.428, 17.812], [5.363, 8.065, 18.183], [8.819, 4.235, 22.651], [7.074, 4.185, 20.69], [1.83, 10.856, 21.16], [8.584, 10.8, 19.029], [0.078, 6.713, 20.882], [5.356, 1.133, 17.263], [2.112, 10.724, 19.044], [0.079, 4.629, 18.548], [8.779, 5.45, 19.141], [6.767, 2.472, 17.749], [3.533, 10.442, 16.89], [-0.084, 7.588, 13.742], [-0.1, 5.926, 17.049], [0.076, 9.438, 20.682], [7.084, 8.192, 22.274], [7.157, 9.229, 18.591], [7.086, 9.436, 20.685], [4.929, 3.737, 13.065], [7.162, 6.443, 13.695], [8.887, 5.21, 16.052], [3.901, 7.587, 15.892], [6.347, 7.24, 15.054], [0.012, 1.917, 15.0], [0.404, 1.319, 13.422], [0.102, 1.116, 16.844], [7.077, 0.414, 14.876], [4.487, 2.349, 9.642], [1.53, 3.232, 18.135], [1.494, 5.026, 13.815], [10.087, 8.55, 15.442], [8.705, 1.577, 15.246], [4.52, 9.355, 12.547], [2.111, 2.371, 12.942], [8.581, 7.064, 12.277]]}, "run_times": ["melt and quench of 2 cells with the learned potential PET-MAD, 64 runs (161 atoms): 2,930 to 5,419 s each on 4 vCPUs (AMD EPYC, Intel Xeon).", "r²SCAN relaxation, 127 runs (161 atoms): 95 to 744 s each on 16 vCPUs (AMD EPYC, Intel Xeon).", "HSE06 single point, 4 runs (161 atoms): 447 to 603 s each on 16 vCPUs (AMD EPYC, Intel Xeon)."]}